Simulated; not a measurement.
{"formula": "TlErTe2", "space_group": "R-3m", "property": "effective masses", "method": {"name": "r²SCAN+rVV10 without spin–orbit coupling or phonons, as the bare bands' conductivity masses, averaged over each edge's carriers at 300 K", "program": "Our DFT code and BoltzTraP2 26.3.1", "known_error": "We have no test with 4f electrons in the core, and in our tests against HSE06 with spin–orbit coupling, r²SCAN's mean masses were 8% off for the electrons of 12 semiconductors and 13% off for the holes of nine, which were mostly too light."}, "notes": ["A carrier's mass is the harmonic mean over directions.", "The distance to the next band is the least at one k-point, among the states within 0.1 eV of the edge.", "Spin–orbit coupling on its heavy atoms can change the masses markedly.", "Real 4f levels, which are left out, can lie within the gap, and then take the place of a band edge.", "Coordinates of k are in the reciprocal axes of the conventional cell.", "The remaining notes are on the crystal's structure and ground state.", "Er is calculated as trivalent, with its 4f electrons held in the core, so their moment and levels are left out. Its PAW file is pslibrary's, regenerated with an added f projector that was set by agreement with VASP.", "Without spin–orbit coupling, a narrow gap in r²SCAN+rVV10 of a compound of Sb, Te, Hg or Tl can be too wide as well as too narrow.", "With spin–orbit coupling a gap in r²SCAN+rVV10 is usually too narrow, so it needn't be nearer the real one than the gap without.", "The ground state's values with spin–orbit coupling are our DFT code's without it, plus the changes that VASP finds in r²SCAN, since our DFT code can't add it with our PAW files that hold 4f electrons in the core."], "caution": "The crystal's structure or ground state is in some doubt; see the notes after the results.", "structure": {"cell": {"a": 4.369, "c": 24.278}, "sites": [["Tl", "3a", 0, 0, 0], ["Er", "3b", 0, 0, 0.5], ["Te", "6c", 0, 0, 0.2377]], "relaxed_in": "r²SCAN+rVV10", "starting_structure": "a calculated one from the Materials Project"}, "values": {"electron_mass_mₑ": 0.53, "electron_masses_by_direction_mₑ": {"in the ab plane": 0.37, "along c": 3.7}, "electron_density_of_states_mass_mₑ": 2.8, "effective_density_of_conduction_states_at_300_K_per_cm3": 1.2e+20, "conduction_bottom_at": "near k = (0, 0.45, 1.42)", "distance_to_the_next_conduction_band_eV": 0.42, "hole_mass_mₑ": 0.22, "hole_masses_by_direction_mₑ": {"in the ab plane": 0.28, "along c": 0.15}, "hole_density_of_states_mass_mₑ": 0.22, "effective_density_of_valence_states_at_300_K_per_cm3": 2.6e+18, "valence_top_at": "zone-boundary point k = (0, 0, 1.5)", "distance_to_the_next_valence_band_eV": 0.91}, "ground_state": {"method": "r²SCAN+rVV10", "program": "our DFT code", "energy_above_hull_meV_per_atom": 0, "magnetic_order_without_4f_moments": "none"}, "notes_on_the_results": {"notes": ["The remaining notes are on the crystal's structure and ground state.", "The ground state's band edges weren't searched for again with spin–orbit coupling, so its gap with that may be too wide."]}, "run_times": {"this_property": ["Our DFT code, r²SCAN+rVV10 single point with band energies, 5 runs (4 atoms, 196 k-points): from 6 s (bands at 1 k-point) to 22 s (bands at 253 k-points) on 4 vCPUs (AMD EPYC), summing to 64 s.", "Our DFT code, r²SCAN+rVV10 single point with band energies, 2 runs (4 atoms, 196 k-points, bands at 320 k-points): 6 to 8 s each on 16 vCPUs (AMD EPYC).", "BoltzTraP2, band interpolation and Boltzmann transport (4 atoms, 2 bands, 720 irreducible k-points): 24 s on 4 vCPUs (Intel Xeon).", "Together these used 9.6 vCPU-minutes."]}}